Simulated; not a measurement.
{"title": "Electromigration: the electrons' wind on Ti as it jumps into a vacancy of Al2Ti", "method": "Plane-wave PAW DFT, at 570 eV with a Fermi–Dirac smearing of 0.1 eV and no spin–orbit coupling, in a cell of 120 sites at the cold lattice. r²SCAN relaxed this named jump's ends, from shaken starts, and its path, by a nudged elastic band of five images that also tried three routes to the side, and searched its start and top for lower electronic states. Other routes through the crystal weren't searched here. On a spline through that band, and with no further relaxation, 15 images (half of them by symmetry) gave self-consistent Hamiltonians on 4×4×4 k-points, which the program projected on s, p and d orbitals on 2×2×2. The highest energy is that of a parabola through the top three. The wind is from our own script, and not from that program. It sets each Hamiltonian into the infinite crystal, solves for the scattered waves at the Fermi level (broadened by 0.06 eV) to all orders, fills them as a current would with one relaxation time for all, and sums their work on the atom and its yielding neighbours. Between images it interpolates the Hamiltonians by a cubic, and takes more points of that wherever the force peaks. PBEsol, RPBE and LAK take the same path, scaled to each one's own volume of the crystal, and start from the same spin state. This is a jump in the bulk, whereas atoms in a thin line mostly move along its boundaries and faces. LAK's energies aren't given.", "our tests": "From cells of 64 sites to ones of 108 or 125, r²SCAN's K changed by 1 to 11% for the own atoms of Al, Cu and Mo, by 9 µΩ·cm (over half of a value near zero) for Rh's, and by 40% for Ni in NiAl. From about 100 sites to twice as many, it changed by 7% for that jump and by 4% for one of Al in CuAl2. Twice as many images changed it by 2% or less for Mn in Cu and Nb in Al3Nb, by 3 and 12 µΩ·cm (17% and nearly all, of values near zero) for Ir in IrAl and Rh in RhSi, and by 6 to 48% for Co in Cu, Rh, Ir, W and Co2Si, whose electronic state seems to switch on the way. A band of 11 images changed it by at most 5% in five crooked jumps, and twice the broadening raised Mo's by 11%. On unrelaxed jumps in PBEsol, a rough second route through the program's own linear response gave the force at the top within about 15% in Cu and Al and 35% in Mo. The single relaxation time is untested, and matters most where electrons and holes nearly cancel.", "lab check": "This method missed its lab check. Against 14 firmly measured effective charges times resistivities, nearly all in noble or simple metals, the main method had the wrong sign in 1 (sodium, whose cold cell distorted), and erred by a factor of 1.7 on average, with a wrong sign counted as tenfold. Against 14 less certain ones it had the wrong sign in 4, and the factor was 3.3. In transition metals its sign was wrong in 3 of 4. Most measurements include the direct force, and laboratories differ severalfold. We found none for Ru, Mo, Rh, Ir, W or a compound.", "host": {"formula": "Al2Ti", "structure": "space group Cmmm", "space group": "Cmmm (65)", "a, b and c in r²SCAN, Å": [3.916, 12.078, 3.99]}, "jump": {"sites": "from the Ti site to another", "length, Å": 3.99, "in units of a, b and c": [0.0, 0.0, 1.0], "its path, in r²SCAN": "With its copies this jump leads only along chains."}, "result": {"about": "K is the current's work over the whole jump, divided by the jump's length, the charge e and the current density. It's negative where the atom is pushed along the electrons' flow, towards the anode, and K over the metal's resistivity is the wind's part of this jump's effective charge Z*. The field's direct force isn't in it. An element's measured Z* combines all the jumps that carry it through the crystal, and a solute's also has the flow of vacancies around it.", "the wind's coefficient K, in µΩ·cm, for a current along the jump": {"r²SCAN": -72, "PBEsol": -57, "RPBE": -69, "LAK": -77}, "K with the Fermi level 0.05 eV lower and higher, in r²SCAN": [-84, -68], "direction": "As calculated, with the current along the jump, the wind pushes it along the electrons' flow in each method, and their range is 29% of their mean. K's real sign may be the opposite, since this method often had the wrong sign against the few, uncertain measurements in transition metals.", "the size of its mean force at 10 MA/cm², in r²SCAN, eV/µm": 0.072, "the highest energy over the start, with no current, eV": {"r²SCAN": 5.62, "PBEsol": 5.49, "RPBE": 5.1}, "rates": {"about": "The common logarithm of (kT/h) exp(−E/kT), per second, for this jump once the vacancy is there, with the highest energy as E. The prefactor is assumed, so it may be a power of ten or two off. In our tests, larger cells changed such barriers by up to 7%, or by up to about 2.5 powers of ten at 105 °C.", "105 °C": {"r²SCAN": -62.0, "PBEsol": -60.3, "RPBE": -55.1}, "400 °C": {"r²SCAN": -28.9, "PBEsol": -28.0, "RPBE": -25.0}}}, "along the path, in r²SCAN": {"the atom's progress along the jump at each image, Å": [-0.01, 0.17, 0.39, 0.66, 0.98, 1.31, 1.65, 2.0, 2.34, 2.68, 3.01, 3.33, 3.6, 3.82, 4.0], "energy at each image, eV": [0.0, 0.28, 1.04, 2.2, 3.62, 4.85, 5.45, 5.62, 5.45, 4.85, 3.62, 2.2, 1.04, 0.28, 0.0], "K in each stretch between images, µΩ·cm": [406, 475, 200, -295, -429, -246, -165, -165, -246, -430, -294, 200, 475, 408], "its nearest atoms in r²SCAN, Å": {"at the start": ["2 Al at 2.71", "2 Al at 2.74", "2 Al at 2.79", "2 Al at 2.81", "1 Al at 2.86", "1 Al at 2.88", "2 Ti at 2.97"], "at the top": ["2 Al at 2.40", "2 Al at 2.41"]}, "the whole defect's resistivity, µΩ·cm per at.%": {"by our script, with Ziman's formula, along the jump": {"at the start": 64.1, "at the middle image": 124.0}, "at the start, as a mean over directions": {"by that formula": 52.2, "by the program's own solver, in r²SCAN": 49.8}}}, "series": ["The electrons' wind on the host atoms in conductors for wiring"], "structures, in r²SCAN": {"crystal": {"primitive vectors, Å": [[3.9157, 0.0, 0.0], [0.0, 0.0, 3.9897], [1.9578, -6.0389, 0.0]], "atoms, Å": ["Ti 1.9578 -4.1496 0", "Ti 3.9157 -1.8893 0", "Al 1.9578 0 0", "Al 0 0 1.9949", "Al 1.9578 -2.084 1.9949", "Al 3.9157 -3.9549 1.9949"], "supercell, in primitive vectors": [[-1, 0, 2], [-2, -2, -1], [2, -2, 1]]}, "the jump's two sites, Å": [[1.9578, -4.1496, 0.0], [1.9578, -4.1496, 3.9897]], "the atom and its nearest at the start, from its first site": ["Ti 0 0.006 -0.012", "Al 1.952 -1.88 0.013", "Al -1.952 -1.88 0.012", "Al 0 -1.892 -1.992", "Al 0 -1.837 2.022", "Al -1.961 0.197 -1.992", "Al 1.961 0.196 -1.992", "Al -1.951 0.186 2.009", "Al 1.951 0.186 2.009", "Al 0 2.065 -1.99", "Al 0 2.056 2.017", "Ti -1.952 2.243 0.026", "Ti 1.953 2.243 0.025", "Ti 0.001 -3.788 -0.001", "Ti 3.929 0.003 -0.009", "Ti -3.93 0.004 -0.009", "Ti 0 0.001 -3.988", "Al 0 4.142 0.018"], "the atom and its nearest at the top, from its first site": ["Ti 0 0.114 1.995", "Al 0.001 2.518 1.995", "Al 0 -2.29 1.995", "Al 2.408 0.226 1.994", "Al -2.408 0.226 1.995", "Al -1.871 -1.731 3.895", "Al 1.872 -1.73 3.894", "Al -1.871 -1.73 0.095", "Al 1.871 -1.731 0.095", "Ti -1.947 2.216 3.897", "Ti 1.948 2.216 3.897", "Ti -1.947 2.216 0.093", "Ti 1.948 2.217 0.092", "Al 0 2.034 5.935", "Al 0.001 2.034 -1.945", "Al 0 -1.822 5.94", "Al 0 -1.822 -1.95"]}, "run_times": ["r²SCAN relaxation of the perfect crystal (6 atoms): 32 s on 8 vCPUs (AMD EPYC).", "r²SCAN relaxations and nudged elastic band in the DFT code (119 atoms): 9,023 s on 16 vCPUs (Intel Xeon).", "r²SCAN single points along a jump, with their models in local orbitals, in the DFT code (119 atoms): 5,073 s on 32 vCPUs (Intel Xeon).", "PBEsol stresses of the perfect crystal, for its volume, in the DFT code (6 atoms): 42 s on 8 vCPUs (AMD EPYC).", "PBEsol single points along a jump, with their models in local orbitals, in the DFT code (119 atoms): 1,476 s on 32 vCPUs (AMD EPYC).", "RPBE stresses of the perfect crystal, for its volume, in the DFT code (6 atoms): 44 s on 8 vCPUs (AMD EPYC).", "RPBE single points along a jump, with their models in local orbitals, in the DFT code (119 atoms): 3,880 s on 32 vCPUs (Intel Xeon).", "LAK stresses of the perfect crystal, for its volume, in the DFT code (6 atoms): 41 s on 8 vCPUs (AMD EPYC).", "LAK single points along a jump, with their models in local orbitals, in the DFT code (119 atoms): 3,123 s on 32 vCPUs (AMD EPYC 9755).", "r²SCAN residual resistivity in the DFT code (119 atoms): 488 s on 16 vCPUs (Intel Xeon)."]}